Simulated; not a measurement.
{"formula": "Ba5Rh2Ag", "space_group": "I4/mcm", "property": "optical response and colour of a metal", "method": {"name": "r²SCAN", "program": "dft", "known_error": "In our tests on 21 metals, its reflectance near 633 nm missed the measured one by 4 percentage points in the median, but by 19 to 28 in copper, TiN and AuAl₂, and in an earlier test by 38 in VN."}, "notes": ["The spectrum is that of independent particles, without local fields or spin–orbit coupling. The free electrons' damping isn't calculated, but taken as 0.1 eV. The transitions between bands are smeared by 0.1 eV, and their lifetimes, which would smooth peaks and dips, are left out.", "A reflectance is a flat surface's at normal incidence, and the colour is that of its mirror reflection in daylight. They and ε are means over polarisations. The film is free-standing and has that mean ε, and the sunlight is AM1.5G. The sphere is far smaller than the wavelength, and a value for a range is a mean over photon energy. The dip is the lowest clear local minimum from 390 to 750 nm, and its place is only rough.", "The lowest plasmon is taken as the first energy at which ε₁ rises through zero with an ε₂ under 2, or under 5 if that zero is sharp. The strongest peak of energy loss can lie far higher."], "structure": {"cell": {"a": 8.514, "c": 15.618}, "sites": [["Ba", "4c", 0, 0, 0], ["Ba", "16l", 0.1638, 0.6638, 0.1287], ["Rh", "8h", 0.3663, 0.8663, 0], ["Ag", "4a", 0, 0, 0.25]], "relaxed_in": "r²SCAN", "starting_structure": "a calculated one from the Alexandria database"}, "values": {"unscreened_plasma_energy_of_free_electrons_eV": 2.05, "least_unscreened_plasma_energy_over_polarisations_eV": 1.87, "polarisation_of_plasmon_and_onset": "along c", "lowest_plasmon_eV": 7.94, "interband_onset_eV": null, "reflectance_percent": {"450 nm": 52, "550 nm": 49, "633 nm": 53, "650 nm": 52}, "permittivity_at_633_nm": {"ε1": -0.66, "ε2": 18}, "dip_in_reflectance": {"wavelength_nm": 530, "reflectance_percent": 49}, "interband_ε2": {"0.5 eV": 46, "0.75 eV": 30, "1 eV": 23, "1.25 eV": 19, "1.5 eV": 20, "2 eV": 18, "3 eV": 9.1, "5 eV": 2.6}, "plasmonic_quality_−ε1/ε2_at_633_nm": 0.04, "colour_CIELAB": {"L*": 77, "a*": 3, "b*": -2, "C*": 4}, "sunlight_absorbed_by_an_opaque_piece_percent": 47, "daylight_through_a_10_nm_film_percent": 30, "width_of_hyperbolic_range_eV": 0.0, "absorption_of_a_small_sphere_in_water_um2_per_um3": {"400 to 700 nm": 21, "700 to 1350 nm": 7.0}, "mean_interband_ε2_from_800_to_2500_nm": 26}, "ground_state": {"method": "r²SCAN", "program": "dft", "energy_above_hull_meV_per_atom": 13, "magnetic_order": "none"}, "notes_on_the_results": {"notes": ["The free electrons' plasma energy is 2.05 eV (1.9 across c and 2.4 along c). The plasmon is given for light polarised along c, where the crystal conducts best. That polarisation's ε₁ first rises through zero at 1.26 eV, but with an ε₂ of 12 that is too damped to count as a plasmon. The lowest zero that is sharp, or has little loss, is the plasmon at 7.94 eV. By axis, the lowest plasmons are: none under 8 eV (a zero at 0.43 eV is too damped) across c and 7.94 eV (a zero at 1.26 eV is too damped) along c.", "For light polarised along c, the ε₂ of the transitions between bands is already over 1 at 0.3 eV, the lowest energy that is looked at, so no onset is given. A clear window, in which it stays under 1 just above the plasmon, is looked for only where the plasmon lies under 5 eV.", "At 633 nm, depending on the polarisation, it reflects 54% across c and 51% along c, a contrast of 3 points.", "Between 0.5 and 5 eV, a small sphere of it in water absorbs with its most prominent peak at 4.62 eV, where its cross-section for each volume is 140 μm² per μm³ and ε is −2.4 + 2.6i for the polarisation that absorbs most. The sphere's plasmon needs ε₁ near −3.5 and a small ε₂.", "From 0.43 eV to 1.26 eV, ε₁ is negative for one polarisation and positive for another, and that is the widest of several such stretches. But to count as hyperbolic it has to be larger in size than ε₂ in both, and no such range is 0.05 eV wide. Within that stretch it comes nearest at 1.18 eV, where ε is 4.2 + 21i across c and −2.9 + 15i along c."]}, "run_times": {"this_property": ["r²SCAN single point with independent-particle optics (16 atoms, 5×5×5 k-mesh, 324 bands, k·p interpolation between the k-points): 2.8 min on 4 vCPUs (AMD EPYC)."]}}